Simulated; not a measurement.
{"formula": "NbV2O7", "space_group": "Pa-3", "property": "surface energy and work function", "of": {"face": "(1 1 0)", "termination": "O, with O at 0.18 Å, VO at 0.99 Å, O at 1.14 Å, O at 1.48 Å and O at 2.26 Å beneath it as cut"}, "method": {"name": "r²SCAN on a slab", "program": "dft"}, "notes": ["The cut isn't flat, but goes round some atoms.", "The cut breaks 7.4 Nb–O (1.98 Å) bonds per nm², for the two new faces together.", "The slab is bare and stoichiometric. A learned potential (PET-OMat) chose its cut and starting positions, from which r²SCAN relaxed it, with its middle held.", "The remaining notes are on the crystal's structure and ground state.", "Without a U, r²SCAN can turn an insulating oxide or halide with moments into a metal.", "r²SCAN can give a metal moments that are too large, or that the real one lacks, and can choose the wrong order."], "caution": "Some of these results are doubtful; see the notes after them.", "values": {"surface_energy_J_per_m2": null, "work_function_eV": null}, "structure": {"cell": {"a": 8.745}, "sites": [["Nb", "4a", 0, 0, 0], ["V", "8c", 0.384, 0.384, 0.384], ["O", "4b", 0.5, 0.5, 0.5], ["O", "24d", 0.0631, 0.697, 0.4078]], "relaxed_in": "r²SCAN", "starting_structure": "a calculated one from the Alexandria database", "slab": {"atoms": 80, "thickness_A": 12.4, "surface_cell": {"a": 8.75, "b": 12.37, "gamma": 90.0}}}, "ground_state": {"method": "r²SCAN", "program": "dft", "energy_above_hull_meV_per_atom": 34, "magnetic_order": "ferromagnetic", "kind_of_order_is_decided_in_this_method": false}, "notes_on_the_results": {"notes": ["The slab, or the cell that it's set against, may not have kept the crystal's state of spins and orbitals. So its figures are unreliable, and none is given as a value.", "In r²SCAN+U (U = 1 eV on V) the crystal is a metal. Here it's relaxed and cut without the U, which our slabs keep only for closed shells, or for magnets with a clear gap. The slab's d or f electrons may still have settled in other orbitals than the crystal's, which isn't checked directly.", "The remaining notes are on the crystal's structure and ground state.", "The magnetic order is undecided, since the lowest states are too close to rank with confidence.", "The ground state's Fermi level lies about 0.8 eV above a gap of about 2.2 eV, with 4 electrons between them for every 40 atoms."], "on_the_method": {"known_error": "None applies, since it gives no value."}}, "run_times": {"this_property": ["The learned potential PET-OMat, first guess at the structure, which DFT may not use (40 atoms): 21 s on 4 vCPUs (AMD EPYC).", "The learned potential PET-OMat, screening and relaxations of candidate slabs, 5 runs: from 9 s (at most 96 atoms) to 15 min (at most 172 atoms, 5 faces) on 16 vCPUs, summing to 27 min.", "r²SCAN relaxation in a fixed cell, 2 runs (80 atoms, spin-polarised, cell with vacuum): 4.6 min (25 k-points, 7 steps) and 4.7 min (15 k-points, 8 steps) on 16 vCPUs (AMD EPYC).", "r²SCAN single point, 3 runs (spin-polarised): from 2.6 min (40 atoms, 392 k-points) to 5.2 min (80 atoms, 35 k-points, cell with vacuum) on 16 vCPUs, summing to 11 min.", "r²SCAN single point (40 atoms, 385 k-points, spin-polarised): 7 s on one H100 GPU.", "r²SCAN relaxation in a fixed cell (120 atoms, 9 k-points, spin-polarised, cell with vacuum, 9 steps): 8.4 min on 16 vCPUs (Intel Xeon).", "r²SCAN single point, 2 runs (spin-polarised): 5.8 min (40 atoms, 325 k-points) and 9.9 min (120 atoms, 25 k-points, cell with vacuum) on 16 vCPUs (Intel Xeon).", "Together these used 19 vCPU-hours and 7 s of an H100.", "These runs were for 3 cuts of its faces together."]}}